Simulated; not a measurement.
{"formula": "NiV2O6", "space_group": "C2/m", "property": "orbital make-up of the electronic states", "method": {"name": "r²SCAN+U (U = 2.4 eV on Ni and 1 eV on V), with Löwdin's projections of the states", "program": "our DFT code", "known_error": "In our tests on eleven compounds of Cr to Ni, VASP's U, which acts on other orbitals than our DFT code's, gave the d states 1 to 9 points more of the valence edge, in one made the lowest empty state another band's, and moved the d states' centre up by up to 0.4 eV and the anion's p down by up to 0.6 in the five where those were compared, while another choice of orbitals often changes a share by 10 to 60% of itself."}, "notes": ["Our DFT code projects the states on free atoms' orbitals, made orthogonal by Löwdin's method, and our own script averages over energy, so counts and shares are approximate.", "A shell's centre is the mean energy of the middle 80% of its filled states, over all its element's atoms, and its marks are the means around their 10% and 90% points. Its count includes its share of the bonds, so a formally empty shell has one too.", "What a shell has below the lowest energy that is counted, as in the 2s bands of N, O and F, is left out, so its count can be short.", "Energies are from the valence-band top, and states are counted down to −12 eV. A shell may have gaps between its marks, so its centre is a mean and needn't be a level. Weight in a distant band can pull a mark far out, and the centre too.", "The U lowers the filled states of the shell that it acts on and raises the empty ones, so these figures depend on its size.", "The shares of the highest filled and the lowest empty state are means over any states that are degenerate with them. Those within 0.3 eV can differ, since a flatter band nearby can outweigh that state.", "The rest of the states lies in shells that aren't named, such as most elements' outer s, or in no orbital, as between the atoms. Most metals' empty p shells aren't projected on, so their neighbours' counts and shares take in part of that weight.", "The remaining notes are on the crystal's structure and ground state.", "In our tests on oxides of divalent Mn or Ni, the gap in r²SCAN with a U was mostly too narrow, by up to 1.8 eV.", "r²SCAN+U can choose the wrong magnetic order, or give one to a crystal that really has none."], "caution": "The crystal's structure or ground state is in some doubt; see the notes after the results.", "values": {"filled_shells": {"Ni 3d": {"electrons_per_atom": 8.1, "centre_eV": -2.65, "lower_mark_eV": -5.1, "upper_mark_eV": -0.9}, "V 3d": {"electrons_per_atom": 2.9, "centre_eV": -3.5, "lower_mark_eV": -5.2, "upper_mark_eV": -1.4}, "O 2p": {"electrons_per_atom": 4.8, "centre_eV": -2.67, "lower_mark_eV": -5.0, "upper_mark_eV": -0.7}}, "shares_within_0.3_eV_of_the_valence_band_top_percent": {"O 2p": 78, "Ni 3d": 17, "V 3d": 4, "the rest": 2}, "shares_within_0.3_eV_of_the_conduction_band_bottom_percent": {"V 3d": 72, "O 2p": 14, "Ni 3d": 9, "the rest": 5}, "shares_of_the_highest_filled_state_percent": {"O 2p": 80, "Ni 3d": 15, "V 3d": 3, "the rest": 2}, "shares_of_the_lowest_empty_state_percent": {"V 3d": 75, "O 2p": 10, "Ni 3d": 8, "the rest": 6}}, "structure": {"cell": {"a": 9.295, "b": 3.416, "c": 6.719, "beta": 111.31}, "sites": [["Ni", "2a", 0, 0, 0], ["V", "4i", 0.1959, 0, 0.663], ["O", "4i", 0.0415, 0, 0.7319], ["O", "4i", 0.31, 0, 0.437], ["O", "4i", 0.351, 0, 0.8896]], "relaxed_in": "r²SCAN+U (U = 2.4 eV on Ni and 1 eV on V)", "starting_structure": "a calculated one from the Open Quantum Materials Database"}, "ground_state": {"method": "r²SCAN+U", "program": "our DFT code", "energy_above_hull_meV_per_atom": 11, "magnetic_order": "antiferromagnetic", "kind_of_order_is_decided_in_this_method": false}, "notes_on_the_results": {"notes": ["The remaining notes are on the crystal's structure and ground state.", "Another structure of this formula, a measured one (COD 2002496) in space group P-1, lies 11 meV per atom below the crystal.", "The magnetic order is undecided, since the lowest states are too close to rank with confidence.", "The gap depends on the order: in r²SCAN+U and on the same k-points, another state, with a net moment of 2.0 μB per formula unit, has a gap that is 0.14 eV narrower."]}, "run_times": {"this_property": ["Our DFT code, r²SCAN+U single point with density of states (18 atoms, 8×8×8 k-mesh, 17×17×17 k-mesh for the density of states, spin-polarised): 4.5 min on 16 vCPUs (AMD EPYC)."]}}